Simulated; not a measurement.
{"material": "amorphous Ga₂₄Sb₉Se₆₇", "nominal_atomic_percent": {"Ga": 24.0, "Sb": 9.0, "Se": 67.0}, "how_its_cells_were_made": "A learned potential (a NEP) cooled 6 melts of about 100 atoms (starting temperature 1200 K) at 0.7 K/ps, under 0.3 GPa, and another, PET-MAD, annealed them. VASP, in r²SCAN+rVV10 without spin, then relaxed each glass's atoms and volume at 0 K. The melts were cooled under a load, which was chosen to bring six trial glasses near their measured densities. So fast a quench leaves more disorder than a real glass has, and the composition may really crystallise or unmix.", "cell": "Number 1 of 6. One cell's values scatter about the glass's.", "atoms_in_the_cell": {"Ga": 23, "Sb": 9, "Se": 65}, "structure": {"method": "A learned potential's quench, last relaxed in r²SCAN+rVV10 by our DFT code.", "cubic_cell_side_angstrom": 13.949, "positions_angstrom": {"Ga": [[12.22, 5.18, 1.01], [6.57, 4.95, 8.46], [12.78, 3.89, 11.32], [12.21, 12.77, 3.52], [4.41, 13.43, 4.04], [1.78, 4.29, 0.16], [13.45, 9.21, 5.33], [1.79, 7.08, 2.26], [7.95, 12.63, 4.14], [5.7, 1.81, 2.32], [1.39, 11.95, 3.38], [0.27, 2.34, 7.92], [3.45, 1.09, 7.38], [13.03, 1.67, 0.28], [2.28, 13.76, 9.7], [9.9, 13.63, 1.16], [0.59, 12.62, 6.92], [7.42, 8.95, 3.67], [10.56, 2.57, 3.06], [6.14, 2.9, 6.04], [5.79, 7.72, 10.0], [9.07, 6.06, 2.21], [2.8, 0.39, 0.9]], "Sb": [[9.04, 10.12, 0.51], [5.4, 7.57, 0.34], [2.02, 7.53, 12.17], [13.19, 5.57, 8.42], [11.01, 8.05, 12.06], [7.92, 0.81, 8.34], [12.4, 5.63, 4.54], [5.15, 5.69, 3.76], [9.93, 13.57, 11.03]], "Se": [[13.82, 0.13, 8.87], [9.6, 8.27, 2.93], [2.64, 8.33, 8.26], [3.88, 9.42, 12.58], [7.79, 1.26, 11.15], [2.9, 12.61, 7.63], [3.39, 11.35, 4.46], [9.02, 1.82, 1.46], [10.44, 0.44, 8.61], [1.89, 2.44, 6.22], [11.51, 8.69, 9.62], [5.45, 0.53, 6.1], [3.22, 8.17, 6.03], [12.78, 11.71, 11.6], [4.7, 0.32, 13.39], [8.68, 0.62, 5.37], [7.47, 7.18, 8.43], [0.91, 10.85, 10.9], [3.56, 5.53, 12.95], [1.24, 7.45, 4.82], [7.8, 11.99, 10.58], [10.98, 0.88, 4.87], [8.41, 3.56, 11.35], [12.27, 3.53, 7.12], [3.65, 6.6, 9.6], [13.74, 5.35, 13.07], [12.8, 3.1, 2.24], [3.33, 1.43, 3.04], [2.39, 12.49, 11.68], [6.29, 13.35, 2.51], [4.06, 8.03, 2.59], [13.94, 10.35, 7.31], [2.01, 4.72, 2.46], [6.24, 4.31, 10.86], [11.27, 5.38, 10.18], [6.69, 5.51, 1.55], [7.33, 11.52, 8.34], [4.7, 4.49, 7.02], [12.33, 13.4, 1.05], [10.03, 5.32, 0.18], [11.67, 7.64, 6.0], [9.4, 10.62, 7.4], [1.4, 1.96, 13.49], [11.97, 10.26, 13.27], [13.33, 10.47, 3.25], [0.21, 13.73, 4.73], [8.46, 8.96, 12.03], [8.41, 12.56, 13.56], [6.84, 3.33, 3.8], [12.77, 7.06, 2.39], [7.11, 6.79, 11.94], [9.88, 4.68, 4.14], [5.51, 2.46, 0.05], [1.6, 12.33, 1.06], [7.01, 10.75, 5.22], [9.88, 11.86, 2.92], [1.19, 8.57, 0.46], [10.92, 10.95, 9.12], [5.23, 9.93, 10.71], [11.64, 2.09, 12.33], [6.55, 9.81, 1.44], [3.81, 1.63, 9.65], [8.16, 3.33, 7.45], [0.8, 3.84, 9.86], [6.79, 7.13, 5.09]]}}, "density": {"method": "The volume that VASP's r²SCAN+rVV10 gave after the learned potential's quench.", "known_error": "It was about 4% under the measured density in 32 chalcogenide glasses and films.", "g_per_cm3": 4.79}, "thermal_conductivity": {"method": "Calculated by the harmonic theory of Allen and Feldman, in r²SCAN+rVV10 without spin, by our plane-wave PAW DFT code. That relaxed the cell's atoms again at its volume, to 0.003 eV/Å, and found its force constants by perturbation theory, at 420 eV and Γ. They were interpolated to 4×4×4 wavevectors. The long-ranged forces of the Born charges are left out in this cell, where the filled and empty levels at that k-point, which may be a defect's, lie within 0.5 eV, and the levels there are smeared by 0.05 eV. A mode's diffusivity sums its couplings to the others by the heat flux, and we gave that sum's delta function a Gaussian's standard deviation of 0.42 meV, which is four spacings of the lower half of the modes. The modes have Bose–Einstein statistics, and the structure is frozen at every temperature. Anharmonicity, the long free paths of sound waves, any electrons' heat and a film's interfaces are left out.", "known_error": "It usually reads low, and it failed its check on changes. For about 35 chalcogenide glasses and films at room temperature, it gave a median of about 0.75 of the measured value, and 0.6 to 1.15 for eight in ten. Most bulk selenides read about 0.7, as did Ge₂Sb₂Te₅, the best-measured film, while one laboratory's films and two Te-rich glasses mostly read high. It followed the changes among bulk Ge–Ga–Se glasses, but among like tellurides it did worse than assuming none. Other temperatures are unchecked, and many such glasses soften or crystallise below 600 K.", "at_300_k_w_per_m_k": 0.169, "along_x_y_and_z_at_300_k_w_per_m_k": [0.166, 0.175, 0.167], "by_temperature_w_per_m_k": {"100 K": 0.15, "150 K": 0.161, "200 K": 0.166, "250 K": 0.168, "300 K": 0.169, "400 K": 0.171, "500 K": 0.171, "600 K": 0.172}}, "run_times": ["r²SCAN+rVV10 relaxation, perturbation theory and Allen–Feldman sums in our DFT code (97 atoms): 3,453 s on 16 vCPUs (AMD EPYC)."]}